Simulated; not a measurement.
{"formula": "K4CoIr3S8", "space_group": "R-3m", "property": "band gap", "method": {"name": "HSE06, without phonons or spin–orbit coupling, but for the values that name the coupling", "program": "dft", "known_error": "In our tests on eight compounds of Cr, Fe, Co or Ni without moments, HSE06's gap was always wider than the measured one, by 0.5 to 2.3 eV, about as much as it lay above plain r²SCAN's."}, "notes": ["Whether the gap is direct is left open, since the calculated cell is nearly 4 copies of a smaller one, whose bands it folds together.", "If this gap lies between the filled and the empty d levels of Co, HSE06 may overstate it, since in pyrite it sets such levels over 1 eV farther apart than GW does (Zhang and Jiang, 2021, Front. Chem. 9, 747972).", "The change that spin–orbit coupling makes to the gap is from HSE06 made self-consistent with it."], "structure": {"cell": {"a": 7.318, "c": 20.3}, "sites": [["K", "3a", 0, 0, 0], ["K", "9e", 0.5, 0, 0], ["Co", "3b", 0, 0, 0.5], ["Ir", "9d", 0.5, 0, 0.5], ["S", "6c", 0, 0, 0.2224], ["S", "18h", 0.1629, 0.8371, 0.5552]], "relaxed_in": "r²SCAN", "starting_structure": "a calculated one from the Alexandria database"}, "values": {"band_gap_eV": 1.94, "gap_type": null, "least_direct_gap_eV": null, "band_gap_with_spin_orbit_eV": 1.88}, "ground_state": {"method": "r²SCAN", "program": "dft", "energy_above_hull_meV_per_atom": 23, "band_gap_eV": 0.99, "band_gap_with_spin_orbit_eV": 0.94, "magnetic_order": "none"}, "run_times": {"this_property": ["HSE06 single point with band energies, 2 runs (16 atoms, bands at 1 k-point): 10 s (16 k-points) and 46 s (4×4×4 k-mesh) on 16 vCPUs (Intel Xeon).", "HSE06+SOC single point with band energies (16 atoms, 16 k-points, bands at 1 k-point): 72 s on 32 vCPUs (Intel Xeon).", "Together these used 53 vCPU-minutes."]}}